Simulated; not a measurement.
{"formula": "Pd2SnAs", "space_group": "P2_1/c", "property": "relaxed structure and formation energy", "method": {"name": "r²SCAN", "program": "dft", "known_error": "On compounds other than oxides and halides in our tests, it missed measured formation enthalpies by 0.06 eV per atom and volumes by 1.6% on average. Its competing phases and elements may have used any of our builds. Put on one zero, their energies agreed within 0.13 meV per atom in nine of ten, but about one magnetic run in fifty ended in another state."}, "notes": ["A learned potential took the relaxation's first steps, and DFT finished it. No distortion of lower symmetry was looked for, except any that an order of spins or orbitals brings, so the crystal may be unstable against one.", "The values with spin–orbit coupling rest on a further run, with no atom moved. All the others leave it out.", "The hull is built from a list of measured and predicted phases of these elements, in the same method. Most of those were relaxed by a learned potential and then loosely by DFT, which in a few left the potential's cell as it was.", "In our tests the cohesive energies of 22 transition metals missed by 0.4 eV per atom on average, and a compound carries its elements' errors in proportion.", "The states at the Fermi level are averaged over about 0.1 eV.", "A label such as Pd1 counts that element's sites, in the structure's order.", "Our list of phases has no other structure of this formula, so none was compared.", "r²SCAN puts grey tin, the reference for Sn, about 0.1 eV per atom too far below white tin, the metal (against the real difference in Mehl et al., arXiv:2010.07168). So a metal's formation energy can be about 0.1 eV too high for each Sn atom, as our fit to measured intermetallics also finds, with a wide scatter. That changes its energy above the hull only where elemental Sn is a competing phase."], "structure": {"cell": {"a": 7.801, "b": 6.584, "c": 5.732, "beta": 89.99}, "sites": [["Pd", "4e", 0.1087, 0.204, 0.4954], ["Pd", "4e", 0.3508, 0.7206, 0.0108], ["Sn", "4e", 0.3793, 0.0992, 0.2161], ["As", "4e", 0.1232, 0.571, 0.2971]], "relaxed_in": "r²SCAN", "before_relaxation": {"source": "a calculated one from the Alexandria database", "space_group": "P2_1/c", "cell": {"a": 7.815, "b": 6.592, "c": 5.837, "beta": 90.19}, "sites": [["Pd", "4e", 0.107, 0.1939, 0.4923], ["Pd", "4e", 0.3479, 0.7108, 0.0128], ["Sn", "4e", 0.3794, 0.1002, 0.2067], ["As", "4e", 0.1218, 0.5692, 0.3067]]}}, "values": {"formation_energy_eV_per_atom": -0.407, "energy_above_hull_meV_per_atom": 47, "cohesive_energy_eV_per_atom": 3.99, "band_gap_eV": 0.0, "states_at_fermi_level_per_eV_per_atom": 0.39, "unenhanced_sommerfeld_coefficient_mJ_per_K2_per_mol_of_atoms": 0.93, "density_g_per_cm3": 9.17, "volume_Å3_per_atom": 18.4, "magnetic_order": "none", "formation_energy_with_spin_orbit_eV_per_atom": -0.403, "band_gap_with_spin_orbit_eV": 0.0, "states_at_fermi_level_with_spin_orbit_per_eV_per_atom": 0.4, "dimensions_of_bonding": 3, "is_polar": false, "nearest_neighbours_Å": {"Pd–As": 2.51, "Pd–Sn": 2.71}, "neighbours": {"Pd1": "4 As (1 at 2.51, 2 at 2.62 and 1 at 2.67 Å), 2 Sn at 2.74 and 2.78 Å and 3 Pd (2 at 2.93 and 1 at 3.18 Å)", "Pd2": "2 As at 2.56 and 2.61 Å, 4 Sn (1 at 2.71, 2 at 2.74 and 1 at 2.77 Å) and 2 Pd at 2.89 Å", "Sn": "6 Pd at 2.71 to 2.78 Å, 1 As at 3.32 Å and 1 Sn at 3.37 Å [1 more As at 3.72 Å]", "As": "6 Pd at 2.51 to 2.67 Å and 1 Sn at 3.32 Å [distorted AsPd₆ trigonal prism]"}, "lowest_mixture_of_other_formulas": [{"formula": "Pd5Sn3", "space_group": "C2/c", "share_of_atoms": 0.5, "formation_energy_eV_per_atom": -0.523, "structure_is_by_analogy": true}, {"formula": "PdAs2", "space_group": "Pa-3", "share_of_atoms": 0.375, "formation_energy_eV_per_atom": -0.345, "structure_is_from": "the Materials Project"}, {"formula": "PdSn", "space_group": "Pnma", "share_of_atoms": 0.125, "formation_energy_eV_per_atom": -0.503, "structure_is_from": "the Materials Project"}], "energy_above_that_mixture_meV_per_atom": 47}, "notes_on_the_results": {"notes": ["Through its 4 As, Pd1 shares edges with 5 Pd, and corners with 10 Pd (Pd–As–Pd 82 to 139°). Through its 2 As, Pd2 shares an edge with 1 Pd, and corners with 8 Pd (Pd–As–Pd 68 to 139°). That count leaves out Sn.", "The formation energy is relative to fcc Pd (ferromagnetic in r²SCAN, unlike the real metal; the moments lower that metal by about 10 meV per Pd atom), grey Sn and black As (not its usual form).", "No lower state came from starting with parallel spins."]}, "run_times": {"relaxation_and_ground_state": ["The learned potential PET-MAD, first guess at the structure, which DFT may not use (16 atoms): 12 s on 4 vCPUs (AMD EPYC).", "r²SCAN single point, 4 runs (16 atoms): from 26 s (36 k-points, spin-polarised) to 2.4 min (120 k-points, spin-polarised, light settings) on 4 vCPUs, summing to 4.5 min.", "r²SCAN single point (16 atoms, 280 k-points): 15 s on 16 vCPUs (AMD EPYC).", "r²SCAN relaxation, 2 runs (16 atoms): 26 s (150 k-points, 8 steps) and 28 s (280 k-points, 5 steps) on 16 vCPUs (AMD EPYC).", "r²SCAN single point with band energies (16 atoms, 144 k-points, bands at 224 k-points): 30 s on 16 vCPUs (AMD EPYC).", "r²SCAN single point with density of states (16 atoms, 80 k-points, 640-point k-mesh for the density of states): 12 s on 16 vCPUs (AMD EPYC).", "r²SCAN+SOC single point with density of states (16 atoms, 80 k-points, 640-point k-mesh for the density of states): 5 s on one H100 GPU.", "Together these used 48 vCPU-minutes and 5 s of an H100."]}}